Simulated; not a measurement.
{"formula": "LaPd4Al", "space_group": "Cmmm", "property": "optical response and colour of a metal", "method": {"name": "r²SCAN", "program": "dft", "known_error": "In our tests on 21 metals, its reflectance near 633 nm missed the measured one by 4 percentage points in the median, but by 19 to 28 in copper, TiN and AuAl₂, and in an earlier test by 38 in VN."}, "notes": ["The spectrum is that of independent particles, without local fields or spin–orbit coupling. The free electrons' damping isn't calculated, but taken as 0.1 eV. The transitions between bands are smeared by 0.1 eV, and their lifetimes, which would smooth peaks and dips, are left out.", "A reflectance is a flat surface's at normal incidence, and the colour is that of its mirror reflection in daylight. They and ε are means over polarisations. The film is free-standing and has that mean ε, and the sunlight is AM1.5G. The sphere is far smaller than the wavelength, and a value for a range is a mean over photon energy.", "r²SCAN misplaces the f levels of La, so the transitions from or to them are unreliable.", "The lowest plasmon is taken as the first energy at which ε₁ rises through zero with an ε₂ under 2, or under 5 if that zero is sharp. The strongest peak of energy loss can lie far higher. Over 8 eV ε₁ often grazes zero, so the plasmon can be many eV wide, and another zero could have counted. Its energy hasn't been tested against measurement."], "values": {"unscreened_plasma_energy_of_free_electrons_eV": 3.86, "least_unscreened_plasma_energy_over_polarisations_eV": 3.24, "polarisation_of_plasmon_and_onset": "along b", "lowest_plasmon_eV": 22.77, "interband_onset_eV": null, "reflectance_percent": {"450 nm": 52, "550 nm": 57, "633 nm": 59, "650 nm": 59}, "permittivity_at_633_nm": {"ε1": -5.3, "ε2": 18}, "interband_ε2": {"0.5 eV": 88, "0.75 eV": 60, "1 eV": 39, "1.25 eV": 30, "1.5 eV": 25, "2 eV": 18, "3 eV": 11, "5 eV": 6.3}, "plasmonic_quality_−ε1/ε2_at_633_nm": 0.29, "colour_CIELAB": {"L*": 80, "a*": 0, "b*": 5, "C*": 5}, "sunlight_absorbed_by_an_opaque_piece_percent": 38, "daylight_through_a_10_nm_film_percent": 27, "width_of_hyperbolic_range_eV": 0.0, "absorption_of_a_small_sphere_in_water_um2_per_um3": {"400 to 700 nm": 19, "700 to 1350 nm": 5.1}, "mean_interband_ε2_from_800_to_2500_nm": 45}, "structure": {"cell": {"a": 5.646, "b": 8.724, "c": 4.428}, "sites": [["La", "2a", 0, 0, 0], ["Pd", "4f", 0.25, 0.25, 0.5], ["Pd", "4i", 0, 0.3408, 0], ["Al", "2c", 0.5, 0, 0.5]], "relaxed_in": "r²SCAN", "starting_structure": "a guess, made by putting other elements into another crystal's structure, and relaxing or resizing it with learned potentials"}, "ground_state": {"method": "r²SCAN", "program": "dft", "energy_above_hull_meV_per_atom": 2, "magnetic_order": "none"}, "notes_on_the_results": {"notes": ["The free electrons' plasma energy is 3.86 eV (3.2 along a, 4.4 along b and 3.8 along c). The plasmon is given for light polarised along b, where the crystal conducts best. That polarisation's ε₁ first rises through zero at 1.97 eV, but with an ε₂ of 15 that is too damped to count as a plasmon. The lowest zero that is sharp, or has little loss, is the plasmon at 22.77 eV.", "For light polarised along b, the ε₂ of the transitions between bands is already over 1 at 0.3 eV, the lowest energy that is looked at, so no onset is given. A clear window, in which it stays under 1 just above the plasmon, is looked for only where the plasmon lies under 5 eV.", "At 633 nm, by axis, ε is −5.6 + 24i along a, −0.07 + 15i along b and −10 + 17i along c. Depending on the polarisation, it reflects 61% along a, 49% along b and 65% along c, a contrast of 16 points.", "The absorption of a small sphere of it in water has no strong, clear peak between 0.5 and 5 eV, but rises to 78 μm² per μm³ by 5 eV. The sphere's plasmon needs ε₁ near −3.5 and a small ε₂.", "From 6.30 eV to 7.95 eV, ε₁ is negative for one polarisation and positive for another, and that is the widest of several such stretches. But to count as hyperbolic it has to be larger in size than ε₂ in both, and no such range is 0.05 eV wide. Within that stretch it comes nearest at 7.23 eV, where ε is 0.15 + 3.5i along a, −1.1 + 2.8i along b and 1.1 + 2.8i along c."]}, "run_times": {"this_property": ["r²SCAN single point with independent-particle optics (6 atoms, 576 k-points, 65 empty bands, k·p interpolation between the k-points): 23 min on 4 vCPUs (AMD EPYC)."]}}